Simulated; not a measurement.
{"formula": "CaY2Te4", "space_group": "P2/m", "property": "orbital make-up of the electronic states", "method": {"name": "r²SCAN+rVV10, with Löwdin's projections of the states", "program": "our DFT code", "known_error": "In our tests on 61 crystals, our DFT code and VASP agreed within 0.05 eV on a centre and 1 point on a share nine times in ten, but another choice of orbitals often changes a share by 10 to 60% of itself, and typically moves a centre by 0.1 eV, or by 0.3 for an early metal's d and 0.7 for a metal's p."}, "notes": ["Our DFT code projects the states on free atoms' orbitals, made orthogonal by Löwdin's method, and our own script averages over energy, so counts and shares are approximate.", "A shell's centre is the mean energy of the middle 80% of its filled states, over all its element's atoms, and its marks are the means around their 10% and 90% points. Its count includes its share of the bonds, so a formally empty shell has one too.", "Energies are from the valence-band top, and states are counted down to −17 eV. A shell may have gaps between its marks, so its centre is a mean and needn't be a level. Weight in a distant band can pull a mark far out, and the centre too.", "The shares of the highest filled and the lowest empty state are means over any states that are degenerate with them. Those within 0.3 eV can differ, since a flatter band nearby can outweigh that state.", "The rest of the states lies in shells that aren't named, such as most elements' outer s, or in no orbital, as between the atoms. Most metals' empty p shells aren't projected on, so their neighbours' counts and shares take in part of that weight.", "The empty d shell of Ca is projected on for the shares, and not for the counts.", "The d shells of Ca and Y are wide enough to take in part of the neighbours' states, so their weight in the filled states can be too high.", "These states are calculated without spin–orbit coupling, which would split Te 5p.", "The remaining notes are on the crystal's structure and ground state.", "Without spin–orbit coupling, a narrow gap in r²SCAN+rVV10 of a compound of Sb, Te, Hg or Tl can be too wide as well as too narrow.", "With spin–orbit coupling a gap in r²SCAN+rVV10 is usually too narrow, so it needn't be nearer the real one than the gap without."], "values": {"filled_shells": {"Y 4d": {"electrons_per_atom": 1.8, "centre_eV": null, "lower_mark_eV": null, "upper_mark_eV": -1.2}, "Te 5s": {"electrons_per_atom": 1.8, "centre_eV": -10.48, "lower_mark_eV": -11.0, "upper_mark_eV": -9.6}, "Te 5p": {"electrons_per_atom": 4.8, "centre_eV": -2.05, "lower_mark_eV": -3.3, "upper_mark_eV": -0.8}}, "shares_within_0.3_eV_of_the_valence_band_top_percent": {"Te 5p": 93, "Y 4d": 3, "Ca 3d": 2, "the rest": 1}, "shares_within_0.3_eV_of_the_conduction_band_bottom_percent": {"Y 4d": 68, "Ca 3d": 21, "Te 5p": 5, "the rest": 5}, "shares_of_the_highest_filled_state_percent": {"Te 5p": 99, "the rest": 1}, "shares_of_the_lowest_empty_state_percent": {"Y 4d": 68, "Ca 3d": 23, "Te 5p": 3, "the rest": 5}}, "structure": {"cell": {"a": 7.498, "b": 4.386, "c": 7.654, "beta": 108.14}, "sites": [["Ca", "1a", 0, 0, 0], ["Y", "1f", 0, 0.5, 0.5], ["Y", "1g", 0.5, 0, 0.5], ["Te", "2m", 0.2474, 0, 0.7409], ["Te", "2n", 0.2597, 0.5, 0.2526]], "relaxed_in": "r²SCAN+rVV10", "starting_structure": "a calculated one from the Materials Project"}, "ground_state": {"method": "r²SCAN+rVV10", "program": "our DFT code", "energy_above_hull_meV_per_atom": 13, "magnetic_order": "none"}, "notes_on_the_results": {"notes": ["Part of Y 4d lies far down, among the s bands, which pull its lower mark down to −8.9 eV, and can pull its centre too, which comes out at −2.67 eV, so neither is given as a value."]}, "run_times": {"this_property": ["Our DFT code, r²SCAN+rVV10 single point with density of states, 2 runs (7 atoms, 112 k-points, 832-point k-mesh for the density of states): 24 to 25 s each on 16 vCPUs (AMD EPYC).", "Of these, the runs added for the analysis of the shells (methods run: r²SCAN+rVV10) used 6.7 vCPU-minutes.", "Of these, the runs added for the analysis of the band edges (methods run: r²SCAN+rVV10) used 6.4 vCPU-minutes.", "A calculation may also rest on runs that weren't added for it."]}}